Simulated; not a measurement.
{"formula": "LaNiAgP2", "space_group": "P4/nmm", "property": "band gap", "method": {"name": "HSE06, without phonons or spin–orbit coupling", "program": "dft", "known_error": "In our tests HSE06 closed several narrow gaps, of up to 0.3 eV, and an optical one of 0.75 eV. A zero can also be false where the real crystal has a lower symmetry."}, "values": {"band_gap_eV": 0.0}, "structure": {"origin_choice": 2, "cell": {"a": 4.211, "c": 9.892}, "sites": [["La", "2c", 0.25, 0.25, 0.2713], ["Ni", "2c", 0.25, 0.25, 0.5944], ["Ag", "2a", 0.75, 0.25, 0], ["P", "2b", 0.75, 0.25, 0.5], ["P", "2c", 0.25, 0.25, 0.8317]], "relaxed_in": "r²SCAN", "starting_structure": "a guess, made by putting other elements into another crystal's structure, and relaxing or resizing it with learned potentials"}, "ground_state": {"method": "r²SCAN", "program": "dft", "energy_above_hull_meV_per_atom": 12, "band_gap_eV": 0.0, "magnetic_order": "none"}, "run_times": {"this_property": ["HSE06 single point with band energies (10 atoms, 147 k-points, bands at 12 k-points): 3.7 min on 16 vCPUs (AMD EPYC)."]}}